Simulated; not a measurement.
{"formula": "La3Ga5Al6", "space_group": "Pmmn", "property": "orbital make-up of the electronic states", "method": {"name": "r²SCAN, with Löwdin's projections of the states", "program": "our DFT code", "known_error": "In our tests on 61 crystals, our DFT code and VASP agreed within 0.05 eV on a centre and 1 point on a share nine times in ten, but another choice of orbitals often changes a share by 10 to 60% of itself, and typically moves a centre by 0.1 eV, or by 0.3 for an early metal's d and 0.7 for a metal's p."}, "notes": ["Our DFT code projects the states on free atoms' orbitals, made orthogonal by Löwdin's method, and our own script averages over energy, so counts and shares are approximate.", "A shell's centre is the mean energy of the middle 80% of its filled states, over all its element's atoms, and its marks are the means around their 10% and 90% points. Its count includes its share of the bonds, so a formally empty shell has one too.", "Energies are from the Fermi level, and states are counted down to −12 eV, or −17 for La 5d, Ga 4s, Ga 4p and Al 3p. A shell may have gaps between its marks, so its centre is a mean and needn't be a level. Weight in a distant band can pull a mark far out, and the centre too.", "Densities of states are of both spins, and are converged to about 5%, except beside narrow peaks and in dips. Those at the Fermi level are averaged over about 0.1 eV, so beside a steep edge they take in its tail.", "The rest of the states lies in shells that aren't named, such as most elements' outer s, or in no orbital, as between the atoms. Most metals' empty p shells aren't projected on, so their neighbours' counts and shares take in part of that weight.", "The d shell of La is wide enough to take in part of the neighbours' states, so its weight in the filled states and at the Fermi level can be too high.", "The f shell of La is empty in the free atom, so its count is mixed in from other states, and its weight in the filled states and at the Fermi level depends much on the projection."], "caution": "The crystal's structure or ground state is in some doubt; see the notes after the results.", "values": {"filled_shells": {"La 5d": {"electrons_per_atom": 2.3, "centre_eV": -2.38, "lower_mark_eV": -6.7, "upper_mark_eV": -0.5}, "La 4f": {"electrons_per_atom": 0.2, "centre_eV": -1.55, "lower_mark_eV": -4.7, "upper_mark_eV": -0.2}, "Ga 4s": {"electrons_per_atom": 1.1, "centre_eV": -6.68, "lower_mark_eV": -9.3, "upper_mark_eV": -2.4}, "Ga 4p": {"electrons_per_atom": 2.2, "centre_eV": -3.03, "lower_mark_eV": -6.7, "upper_mark_eV": -0.8}, "Al 3p": {"electrons_per_atom": 2.0, "centre_eV": -3.72, "lower_mark_eV": -8.2, "upper_mark_eV": -1.0}}, "states_at_the_fermi_level_per_eV_per_atom": 0.3, "mean_states_per_eV_per_atom_in_ranges_from_the_fermi_level": {"−1.5 to 0 eV": 0.39, "−0.3 to 0 eV": 0.31, "0 to 0.3 eV": 0.35, "0 to 1.5 eV": 0.54}, "shares_at_the_fermi_level_percent": {"La 5d": 29, "Ga 4p": 28, "Al 3p": 20, "La 4f": 8, "Ga 4s": 5, "the rest": 11}, "states_at_the_fermi_level_per_eV_per_atom_of_its_element": {"La 5d": 0.41, "La 4f": 0.11, "Ga 4s": 0.04, "Ga 4p": 0.24, "Al 3p": 0.14}}, "structure": {"origin_choice": 2, "cell": {"a": 4.271, "b": 12.876, "c": 10.693}, "sites": [["La", "2a", 0.25, 0.25, 0.2436], ["La", "4e", 0.25, 0.5857, 0.2495], ["Ga", "2a", 0.25, 0.25, 0.6486], ["Ga", "4e", 0.25, 0.1116, 0.982], ["Ga", "4e", 0.25, 0.5812, 0.6435], ["Al", "2b", 0.25, 0.75, 0.0176], ["Al", "2b", 0.25, 0.75, 0.5036], ["Al", "4e", 0.25, 0.0859, 0.4988], ["Al", "4e", 0.25, 0.5755, 0.8844]], "relaxed_in": "r²SCAN", "starting_structure": "a calculated one from the Alexandria database"}, "ground_state": {"method": "r²SCAN", "program": "our DFT code", "energy_above_hull_meV_per_atom": 36, "magnetic_order": "none"}, "notes_on_the_results": {"notes": ["Within 1.5 eV of the Fermi level the density of states, per eV and atom and averaged over about 0.1 eV, is highest (0.91) at the upper end of that range. Within 1.5 eV of the Fermi level it is lowest (0.25) at −0.35 eV.", "The remaining notes are on the crystal's structure and ground state.", "The crystal's relaxation moved far from the starting structure."]}, "run_times": {"this_property": ["Our DFT code, r²SCAN single point with density of states (28 atoms, 96 k-points, 450-point k-mesh for the density of states): 2.6 min on 16 vCPUs (Intel Xeon)."]}}